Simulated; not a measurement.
{"reaction": "TiEt3 → TiEt2 + Et", "what": "Loss of Et from triethyltitanium as a radical, in the gas", "ligands": {"Et": "ethyl"}, "about": "Each species is calculated as one uncharged molecule in vacuum, in its lowest form found, whatever its form in a real solid, liquid or vapour. Molecules are chosen to fill series, and some have never been made.", "series": ["Loss of Et from MEt3 as a radical, in the gas", "Loss of X from TiX3 as a radical, in the gas", "Loss of Et from TiEtₙ as a radical, in the gas"], "method": {"program": "The DFT code, in Gaussian basis sets, with all electrons and scalar relativity (X2C).", "structures": "Shapes, conformers and spins were searched with the learned potential OrbMol-v2. The lowest few of each spin were then relaxed in PBE0-D3(BJ), which also gave the harmonic vibrations. That used x2c-TZVPPall on C and H, and the energies' basis on other atoms.", "energies": "Single points on those structures, each with a search for lower electronic states, in x2c-TZVPPall (quadruple zeta from K on) with added diffuse functions, and with no counterpoise correction. Open shells are unrestricted, and so is a singlet where that lowers it. Each species has the spin that is lowest in ωB97M-V, which is the main method. ωB97M(2) is a double hybrid. Its second-order term can fail badly for a partly filled d shell, above all in the first row.", "CCSD(T)": "On restricted Hartree–Fock orbitals, in x2c-TZVPPall, plus MP2's change on going to x2c-QZVPPall with added diffuse functions. Hf to Hg instead have cc-pwCVTZ-PP and cc-pwCVQZ-PP, with core potentials. The valence is correlated, with any shells just under it, and the rest is frozen. It isn't extrapolated to a complete basis.", "thermal_terms": "An ideal gas at 1 bar, of rigid rotors with PBE0-D3(BJ)'s unscaled harmonic vibrations. The entropy of modes under about 100 cm⁻¹ is damped by Grimme's formula. Only one conformer counts, so entropies and free energies of floppy molecules are rough. All the methods share these terms, and the spin–orbit shift.", "charges_and_bond_orders": "Intrinsic charges and spin populations come from the DFT code's own form of intrinsic atomic orbitals, and bond orders are Wiberg–Mayer indices in similar orbitals.", "spin_orbit_coupling": "Only degenerate radicals' first-order lowering is counted, from their PBE0 orbitals, or for a free atom from the DFT code's built-in PBE atom."}, "check_against_measurements": "On 30 measured transition metals' bond enthalpies (nearly all to F, Cl or methyl, and none of them to Zr or Hf), ωB97M-V is off by a mean of 18 kJ/mol (4.8%), and passes the marks that were set beforehand. Its changes between like molecules are 23% off, and 47 of the 49 clear ones have the right sign. The other methods' mean errors are PBE0-D3(BJ) 3.7%, r²SCAN-D4 6.2%, ωB97M(2) 5.3%, CCSD(T) 3.8% on 25. CCSD(T)'s leaves out 1 case with a free Cu atom or opposed spins, withheld by a rule made after this check showed that such values can be far off.", "check_of_the_search": "Of 139 random reactions that were searched again, with 2.5 times the effort and other random starts, 0 of 263 species and 2 of 32 saddles came out over 4 kJ/mol lower. The largest fall in a barrier was 41 kJ/mol (13%). The reaction enthalpies moved by a mean of 0.1 kJ/mol (0.04%). That leaves out 1 whose repeat hadn't ended.", "products_less_reactants": {"enthalpy_at_298_K_kJ_per_mol": {"ωB97M-V": 241.9, "PBE0-D3(BJ)": 233.9, "r²SCAN-D4": 225.2, "ωB97M(2)": 248.1, "CCSD(T)": 254.3}, "agreement": "The 5 values agree on its sign. They span 29 kJ/mol, or 12% of ωB97M-V's.", "its_parts_kJ_per_mol": {"ωB97M-V electronic energy": 251.7, "spin–orbit shift": 0.0, "PBE0-D3(BJ) zero-point energy": -10.2, "heating to 298 K": 0.3}, "PBE0-D3(BJ)_entropy_at_298_K_J_per_mol_K": 159, "ωB97M-V_Gibbs_energy_at_1_bar_kJ_per_mol": {"298 K": 194, "500 K": 160, "700 K": 125}, "D3(BJ)_dispersion's_part_of_PBE0's_value_kJ_per_mol": 12.1}, "the_broken_bond_in_PBE0-D3(BJ)": {"ligand": "Et", "distances_Å": {"Ti–C": 2.09}, "bond_order": 0.84, "relaxed_force_constant_N_per_m": 169, "ligand's_intrinsic_charge_e": -0.4, "ligand's_Bader_charge_e": -0.54, "electronic_energy_to_part_the_unrelaxed_fragments_kJ_per_mol": 283, "their_relaxation_afterwards_kJ_per_mol": {"the rest": -5, "the ligand": -34}}, "ceilings_on_the_rate": {"method": "A rough ceiling, as no path was searched: the equilibrium constant, times the rate at which the two products would rejoin if every collision of hard spheres 5 Å across did so, and at most kT/h. A barrier to rejoining, a change of spin or the need to line up makes the real rate lower, perhaps by powers of ten. It's the forward rate alone, in the high-pressure limit, so a small molecule at a reactor's pressure can be far slower, and a surface far faster. The rates aren't checked against measurements, and an error of 10 kJ/mol changes one 8-fold at 300 °C. The methods share their entropies, whose error can be tenfold too, and isn't in the spread.", "200 °C": {"log10_of_the_rate_per_s": {"ωB97M-V": -8.2, "PBE0-D3(BJ)": -7.4, "r²SCAN-D4": -6.4, "ωB97M(2)": -8.9, "CCSD(T)": -9.6}, "spread_across_methods_in_powers_of_ten": 3.2, "in_ωB97M-V": {"set_by": "the products' parting", "ΔH_kJ_per_mol": 240, "log10_of_the_prefactor_of_exp(−ΔH/RT)_per_s": 18.3}}, "300 °C": {"log10_of_the_rate_per_s": {"ωB97M-V": -3.5, "PBE0-D3(BJ)": -2.8, "r²SCAN-D4": -2.0, "ωB97M(2)": -4.1, "CCSD(T)": -4.7}, "spread_across_methods_in_powers_of_ten": 2.6, "in_ωB97M-V": {"set_by": "the products' parting", "ΔH_kJ_per_mol": 239, "log10_of_the_prefactor_of_exp(−ΔH/RT)_per_s": 18.3}}, "400 °C": {"log10_of_the_rate_per_s": {"ωB97M-V": -0.2, "PBE0-D3(BJ)": 0.4, "r²SCAN-D4": 1.0, "ωB97M(2)": -0.7, "CCSD(T)": -1.2}, "spread_across_methods_in_powers_of_ten": 2.3, "in_ωB97M-V": {"set_by": "the products' parting", "ΔH_kJ_per_mol": 238, "log10_of_the_prefactor_of_exp(−ΔH/RT)_per_s": 18.2}}}, "species": [{"species": "TiEt3", "name": "triethyltitanium", "formula": "C6H15Ti", "spin": "doublet", "⟨S²⟩_in_ωB97M-V": 0.755, "starts_relaxed": {"by the learned potential": 32, "by DFT, until clearly higher": 3}, "in_PBE0-D3(BJ)": {"bonds_to_the_centre": [{"ligand": "Et", "count": 2, "distances_Å": {"Ti–C": 2.09}, "bond_order": 0.84, "relaxed_force_constant_N_per_m": 169, "ligand's_intrinsic_charge_e": -0.4}, {"ligand": "Et", "count": 1, "distances_Å": {"Ti–C": 2.079}, "bond_order": 0.8, "relaxed_force_constant_N_per_m": 191, "ligand's_intrinsic_charge_e": -0.37}], "angles_degrees": {"C–Ti–C": [114, 117]}, "centre's_charge_e": {"intrinsic": 1.17, "Bader": 1.61}, "centre's_intrinsic_spin_population": 1.07, "dipole_moment_D": 1.6, "highest_filled_level_eV": -4.95, "orbital_gap_eV": 3.99, "zero_point_energy_kJ_per_mol": 493.1, "entropy_at_298_K_J_per_mol_K": 478, "strongest_harmonic_infrared_bands_[cm⁻¹,km/mol]": [[494, 108], [551, 82], [2556, 55], [3015, 107], [3067, 76]], "atoms_Å": "Ti 0.000 0.000 0.000; C -2.196 -1.022 1.895; C -1.050 -1.498 1.011; H -2.761 -1.847 2.343; H -1.835 -0.400 2.717; H -2.919 -0.420 1.336; H -1.416 -2.175 0.222; H -0.313 -2.073 1.587; C -0.940 2.253 -0.421; C -0.113 1.915 0.802; H -1.093 1.369 -1.126; H -1.965 2.553 -0.203; H -0.489 2.997 -1.077; H 0.823 2.470 0.861; H -0.661 2.012 1.738; C 2.807 0.539 -1.123; C 1.863 -0.594 -0.738; H 2.352 1.220 -1.848; H 3.085 1.140 -0.254; H 3.739 0.182 -1.576; H 2.315 -1.253 0.015; H 1.639 -1.232 -1.607"}}, {"species": "TiEt2", "name": "diethyltitanium", "formula": "C4H10Ti", "spin": "triplet", "⟨S²⟩_in_ωB97M-V": 2.009, "spins_tried": ["singlet", "triplet"], "electronic_energies_of_other_low_spins_over_this_one_kJ_per_mol": {"broken-symmetry singlet (a mixture of spins, with ⟨S²⟩ = 0.97 in ωB97M-V)": {"ωB97M-V": 29.6, "PBE0-D3(BJ)": 31.9, "r²SCAN-D4": 32.4, "ωB97M(2)": 30.4}}, "starts_relaxed": {"by the learned potential": 66, "by DFT, until clearly higher": 4}, "in_PBE0-D3(BJ)": {"bonds_to_the_centre": [{"ligand": "Et", "count": 2, "distances_Å": {"Ti–C": 2.089}, "bond_order": 0.78, "relaxed_force_constant_N_per_m": 182, "ligand's_intrinsic_charge_e": -0.41}], "angles_degrees": {"C–Ti–C": [124]}, "centre's_charge_e": {"intrinsic": 0.81, "Bader": 1.18}, "centre's_intrinsic_spin_population": 2.03, "dipole_moment_D": 0.98, "highest_filled_level_eV": -4.3, "orbital_gap_eV": 3.29, "zero_point_energy_kJ_per_mol": 327.2, "entropy_at_298_K_J_per_mol_K": 381, "strongest_harmonic_infrared_bands_[cm⁻¹,km/mol]": [[537, 120], [872, 33], [1019, 25], [2549, 119], [3067, 51]], "atoms_Å": "Ti 0.000 0.000 0.000; C 0.344 2.218 -1.017; C 1.385 1.121 -1.091; H -0.002 2.591 -1.982; H -0.634 1.887 -0.533; H 0.643 3.067 -0.402; H 2.334 1.379 -0.626; H 1.562 0.768 -2.109; C 0.299 -2.054 1.327; C 0.335 -0.675 1.949; H 1.260 -2.569 1.341; H 0.032 -2.048 0.218; H -0.462 -2.723 1.734; H -0.486 -0.498 2.646; H 1.279 -0.432 2.431"}}, {"species": "Et", "name": "ethyl radical", "formula": "C2H5", "smiles": "[CH2]C", "spin": "doublet", "⟨S²⟩_in_ωB97M-V": 0.753}], "run_times": ["search over shapes, conformers and spins, with the learned potential OrbMol-v2, 3 runs (7 to 22 atoms): 14 to 198 s each on 4 vCPUs (AMD EPYC, Intel Xeon).", "PBE0-D3(BJ) relaxations and vibrations, in the DFT code (22 atoms): 750 s on 8 vCPUs (AMD EPYC).", "single points in four functionals, with PBE0's charges and bond orders, in the DFT code (22 atoms): 306 s on 8 vCPUs (AMD EPYC).", "PBE0-D3(BJ) relaxations and vibrations, in the DFT code, 2 runs (7 to 15 atoms): 20 to 943 s each on 4 vCPUs (AMD EPYC).", "single points in four functionals, with PBE0's charges and bond orders, in the DFT code, 3 runs (7 to 15 atoms): 19 to 517 s each on 4 vCPUs (AMD EPYC).", "CCSD(T) in a triple-zeta basis, and MP2 in a quadruple-zeta one, in the DFT code (22 atoms): 74 s on one H200.", "CCSD(T) in a triple-zeta basis, and MP2 in a quadruple-zeta one, in the DFT code (15 atoms): 800 s on 16 vCPUs (AMD EPYC).", "CCSD(T) in a triple-zeta basis, and MP2 in a quadruple-zeta one, in the DFT code (7 atoms): 9 s on 4 vCPUs (AMD EPYC).", "PBE0-D3(BJ) single points of the two unrelaxed fragments, in the DFT code (15 atoms): 17 s on 4 vCPUs (AMD EPYC)."]}